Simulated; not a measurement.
{"formula": "Mg6NiFeO8", "space_group": "Pmmm", "property": "band gap", "method": {"name": "HSE06, without phonons or spin–orbit coupling", "program": "dft", "known_error": "In our tests on 44 magnetic insulators of 3d metals, HSE06 missed the measured gap, mostly an edge of absorption, by 0.7 eV on average, and was usually too wide."}, "notes": ["Excitations within a partly filled d shell can absorb light far below this gap.", "The remaining notes are on the crystal's structure and ground state.", "r²SCAN+U can choose the wrong magnetic order, or give one to a crystal that really has none.", "With a U, an order of the d orbitals can distort a crystal far more than it really does."], "caution": "The crystal's structure or ground state is in some doubt; see the notes after the results.", "values": {"band_gap_eV": 3.24, "gap_type": null, "least_direct_gap_eV": null, "sizes_of_the_largest_moments_within_atomic_spheres_μB": {"Fe": 3.41, "Ni": 1.66}}, "structure": {"cell": {"a": 4.19, "b": 4.235, "c": 8.469}, "sites": [["Mg", "1a", 0, 0, 0], ["Mg", "1c", 0, 0, 0.5], ["Mg", "2r", 0, 0.5, 0.2456], ["Mg", "2s", 0.5, 0, 0.2488], ["Ni", "1f", 0.5, 0.5, 0], ["Fe", "1h", 0.5, 0.5, 0.5], ["O", "1b", 0.5, 0, 0], ["O", "1d", 0.5, 0, 0.5], ["O", "1e", 0, 0.5, 0], ["O", "1g", 0, 0.5, 0.5], ["O", "2q", 0, 0, 0.2504], ["O", "2t", 0.5, 0.5, 0.2443]], "relaxed_in": "r²SCAN+U (U = 2.4 eV on Ni and 2.5 eV on Fe)", "starting_structure": "a calculated one from the Alexandria database"}, "ground_state": {"method": "r²SCAN+U", "program": "dft", "energy_above_hull_meV_per_atom": 18, "band_gap_eV": 2.5, "magnetic_order": "antiferromagnetic"}, "notes_on_the_results": {"notes": ["Whether the gap is direct is left open, since the calculated cell, of 32 atoms, is nearly 16 copies of a smaller one, whose bands it folds together.", "The remaining notes are on the crystal's structure and ground state.", "The crystal's structure is within 0.1 Å of space group P4/mmm.", "The crystal's relaxation began in space group P4/mmm with 16 atoms in the primitive cell, and didn't keep that symmetry.", "The lowest calculated mixture of competing phases rests on the fitted energy of Ni, with which that metal's compounds are usually off by 0.1 eV for each of its atoms, and seldom by over 0.3. Alloys and other metal-rich compounds of Ni are left out in r²SCAN+U, and one of them might lower the mixture."]}, "run_times": {"this_property": ["HSE06 single point with band energies (32 atoms, 30 k-points, bands at 6 k-points, spin-polarised): 80 s on 16 vCPUs (AMD EPYC)."]}}